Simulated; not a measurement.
{"formula": "Cu3MgV4O14", "space_group": "P1", "property": "surface energy and band edges", "of": {"face": "(0 1 0)", "terminations": ["O, with VO (out of V2O) at 1.51 Å, O at 2.28 Å, O at 2.48 Å, Mg at 2.98 Å and O at 3.40 Å beneath it as cut", "O, with O at 1.43 Å, V (out of V2O) at 1.54 Å, 2 O at 2.40 Å, Cu at 2.78 Å and CuO at 3.54 Å beneath it as cut"]}, "method": {"name": "r²SCAN on a slab, with HSE06 for the band edges that are marked so", "program": "dft"}, "notes": ["The cut isn't flat, but goes round some atoms.", "The cut breaks 9.2 Cu–O (1.92 to 2.32 Å) and 1.8 Mg–O (2.04 Å) bonds per nm², for the two new faces together.", "The slab's two sides differ, so its energy and stress are their means, and any pair of numbers is in the order of the terminations.", "The slab is bare and stoichiometric. A learned potential (PET-OMat) chose its cut and starting positions, from which r²SCAN relaxed it, with its middle held.", "The remaining notes are on the crystal's structure and ground state.", "r²SCAN can choose the wrong magnetic order, or give one to a crystal that really has none."], "caution": "Some of these results are doubtful; see the notes after them.", "structure": {"cell": {"a": 5.527, "b": 5.597, "c": 10.099, "alpha": 104.09, "beta": 103.53, "gamma": 92.44}, "sites": [["Cu", "1a", 0, 0, 0], ["Cu", "1a", 0.15, 0.8525, 0.5014], ["Cu", "1a", 0.6239, 0.6094, 0.5285], ["Mg", "1a", 0.7969, 0.4965, 0.0368], ["V", "1a", 0.3793, 0.7779, 0.225], ["V", "1a", 0.3805, 0.6789, 0.7998], ["V", "1a", 0.8403, 0.2293, 0.3022], ["V", "1a", 0.9393, 0.2286, 0.7272], ["O", "1a", 0.0335, 0.0627, 0.3846], ["O", "1a", 0.0856, 0.7641, 0.1162], ["O", "1a", 0.1998, 0.8654, 0.8763], ["O", "1a", 0.2519, 0.3666, 0.7684], ["O", "1a", 0.3759, 0.7174, 0.3856], ["O", "1a", 0.3906, 0.7378, 0.6382], ["O", "1a", 0.5308, 0.077, 0.2566], ["O", "1a", 0.5354, 0.5737, 0.1427], ["O", "1a", 0.6651, 0.7148, 0.9097], ["O", "1a", 0.7506, 0.4035, 0.6487], ["O", "1a", 0.8476, 0.5146, 0.4099], ["O", "1a", 0.8651, 0.2198, 0.8845], ["O", "1a", 0.9222, 0.2493, 0.1499], ["O", "1a", 0.9178, 0.9437, 0.6154]], "relaxed_in": "r²SCAN", "starting_structure": "a calculated one from the Materials Project", "slab": {"atoms": 66, "thickness_A": 16.2, "surface_cell": {"a": 5.53, "b": 10.1, "gamma": 76.5}}}, "values": {"mean_surface_energy_J_per_m2": null, "ionisation_energy_eV": null, "electron_affinity_eV": null}, "ground_state": {"method": "r²SCAN", "program": "dft", "energy_above_hull_meV_per_atom": 4, "magnetic_order": "ferrimagnetic"}, "notes_on_the_results": {"notes": ["The slab, or the cell that it's set against, may not have kept the crystal's state of spins and orbitals, since the slab has under a quarter of that cell's gap. So its figures are unreliable, and none is given as a value.", "The remaining notes are on the crystal's structure and ground state.", "Without a U, the gap in r²SCAN of a compound with moments on an open d shell can be several times too narrow."], "on_the_method": {"known_error": "None applies, since it gives no value."}}, "run_times": {"this_property": ["The learned potential PET-OMat, first guess at the structure, which DFT may not use (22 atoms): 17 s on 4 vCPUs (AMD EPYC).", "The learned potential PET-OMat, screening and relaxations of candidate slabs, 4 runs (at most 96 atoms): from 2.3 min (1 face) to 10 min (16 faces) on 16 vCPUs, summing to 20 min.", "r²SCAN single point, 20 runs (spin-polarised): from 18 s (44 atoms, 6 k-points, cell with vacuum) to 17 min (66 atoms, 60 k-points, cell with vacuum) on 16 vCPUs, summing to 66 min.", "r²SCAN relaxation in a fixed cell, 4 runs (spin-polarised, cell with vacuum): from 64 s (44 atoms, 9 k-points, 6 steps) to 6.1 min (66 atoms, 12 k-points, 8 steps) on 16 vCPUs (Intel Xeon), summing to 13 min.", "r²SCAN single point with band energies, 3 runs (spin-polarised): from 21 s (22 atoms, 32 k-points, bands at 1 k-point) to 9.2 min (66 atoms, 36 k-points, bands at 38 k-points, cell with vacuum) on 16 vCPUs (Intel Xeon), summing to 17 min.", "HSE06 single point with band energies (22 atoms, 32 k-points, bands at 3 k-points, spin-polarised): 2.0 min on 16 vCPUs (AMD EPYC).", "HSE06 single point, 2 runs (44 atoms, spin-polarised, cell with vacuum): 4.0 min (9 k-points) and 5.5 min (6 k-points) on 16 vCPUs (Intel Xeon).", "Together these used 34 vCPU-hours.", "These runs were for 4 cuts of its faces together."]}}